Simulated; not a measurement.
{"formula": "LiCaAlF6", "space_group": "P-31c", "property": "relaxed structure and ground state", "method": {"name": "B3LYP", "program": "dft", "in_general": "The crystal is relaxed with density functional theory in a plane-wave PAW code, using B3LYP, a hybrid functional that was fitted to molecules, with a fifth of exact exchange, with spin. DFT starts from a learned potential's guess (PET-MAD or PET-OMat) where that lies near the starting structure, and from the starting structure too where the guess goes far. A few collinear magnetic orders are tried wherever a moment survives, and the relaxation keeps the starting symmetry unless such an order lowers it. All this is at 0 K, for perfectly ordered crystals, without zero-point energy, spin–orbit coupling, a Hubbard U or long-range dispersion forces. Here r²SCAN relaxes each crystal first and searches its magnetic orders. B3LYP then relaxes it again on a coarser k-mesh, and its energy is corrected to the usual mesh by the change that r²SCAN shows between the two. In HSE06, where we tested it, that leaves an error of about 2 meV per atom in an insulator, and up to 20 in a metal. Where both functionals give a crystal no moments and a gap of over 0.15 eV, and r²SCAN shows that the coarser mesh displaces its structure, that is corrected in the same way."}, "structure": {"cell": {"a": 5.039, "c": 9.739}, "sites": [["Li", "2c", "1/3", "2/3", 0.25], ["Ca", "2b", 0, 0, 0], ["Al", "2d", "2/3", "1/3", 0.25], ["F", "12i", 0.0306, 0.3761, 0.644]], "relaxed_in": "B3LYP", "starting_structure": "a measured one from the Crystallography Open Database", "before_relaxation": {"space_group": "P-31c", "cell": {"a": 5.007, "c": 9.642}, "sites": [["Li", "2c", "1/3", "2/3", 0.25], ["Ca", "2b", 0, 0, 0], ["Al", "2d", "2/3", "1/3", 0.25], ["F", "12i", 0.0311, 0.3769, 0.6434]]}}, "values": {"volume_Å3_per_atom": 11.9, "density_g_per_cm3": 2.92, "formation_energy_eV_per_atom": -3.92, "band_gap_eV": 10.23, "least_direct_gap_eV": 10.27, "magnetic_order": "none"}, "measured": ["Measured at an unlisted temperature: a = 5.007 Å and c = 9.642 Å (Crystallography Reports 38, 446, 1993; COD 9012618). The relaxed volume is 2.3% larger. In the measured cell, the relaxed fractional coordinates put every atom within 0.01 Å of its measured place."], "notes_on_the_results": {"notes": ["Relaxed LiCaAlF₆: space group P-31c, 18 atoms in the primitive cell, 11.90 Å³ per atom, 2.92 g/cm³", "Neighbours: Li has 6 F at 2.02 Å [LiF₆ octahedron, angles 76 to 96°]. Ca has 6 F at 2.30 Å [CaF₆ octahedron, angles 87 to 93°]. Al has 6 F at 1.82 Å [AlF₆ octahedron]. F has 1 Al at 1.82 Å, 1 Li at 2.02 Å and 1 Ca at 2.30 Å. The shortest Li–Al distance is 2.91 Å, Li–Ca 3.79 Å and Ca–Al 3.79 Å.", "Formation energy: −3.920 eV per atom, from bcc Li (space group Im-3m), fcc Ca (space group Fm-3m), fcc Al (space group Fm-3m) and F₂ molecules.", "Magnetism: no moments.", "r²SCAN had relaxed the crystal to 11.55 Å³ per atom.", "Band gap (B3LYP): 10.23 eV, indirect, from a point near k = (0.33, 0.04, 0) to Γ. The least direct gap is 10.27 eV, at Γ. On this structure r²SCAN's gap is 8.62 eV, and its least direct gap is 8.65 eV. Here k is in the reciprocal axes of the conventional cell."]}, "run_times": {"this_calculation": ["r²SCAN single point, 4 runs (18 atoms): from 6 s (32 k-points) to 15 s (256 k-points) on 4 vCPUs (Intel Xeon), summing to 45 s.", "r²SCAN relaxation (18 atoms, 48 k-points, 5 steps): 11 s on 4 vCPUs (Intel Xeon).", "B3LYP relaxation (18 atoms, 32 k-points, 6 steps): 53 s on 16 vCPUs (AMD EPYC).", "r²SCAN single point with band energies, 2 runs (18 atoms, 48 k-points): 10 s (bands at 15 k-points) and 11 s (bands at 51 k-points) on 4 vCPUs (Intel Xeon).", "B3LYP single point with band energies (18 atoms, 32 k-points, bands at 1 k-point): 13 s on 16 vCPUs (AMD EPYC).", "Together these used 23 vCPU-minutes."]}}